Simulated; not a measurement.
{"formula": "BiIn4SnSe8", "space_group": "R3m", "property": "Bader charges", "method": {"name": "r²SCAN+rVV10, with Bader's analysis of the density", "program": "our DFT code", "known_error": "In our tests on over 100 crystals, our DFT code's and VASP's mean charges of an element differed by 0.01 e in the median, and by about 0.3 e at most, in perchlorates, where our DFT code's match a calculation with all the electrons."}, "notes": ["Sites are numbered by element in the order of the structure's list, and are given only where an element's atoms differ by 0.05 e or more.", "A Bader charge is not an oxidation state: in a salt it's usually smaller, and in an alloy it also counts how the atoms share the space.", "Our own script averages the atoms' charges, and gives any maximum of the density on a bond between two like atoms of a non-metal or metalloid to those atoms.", "Electrons between the atoms, as in an electride, count as an atom's unless the density has a maximum there.", "The values leave out spin–orbit coupling."], "values": {"mean_charges_e": {"Bi": 1.19, "In": 1.14, "Sn": 0.91, "Se": -0.83}, "charges_of_unlike_sites_e": {"In1": 0.97, "In2": 1.2}, "mean_basin_volumes_Å3": {"Bi": 24.7, "In": 19.7, "Sn": 29.9, "Se": 33.9}}, "structure": {"cell": {"a": 8.133, "c": 21.181}, "sites": [["Bi", "3a", 0, 0, 0], ["In", "3a", 0, 0, 0.3739], ["In", "9b", 0.1663, 0.8337, 0.8367], ["Sn", "3a", 0, 0, 0.6357], ["Se", "3a", 0, 0, 0.2418], ["Se", "3a", 0, 0, 0.772], ["Se", "9b", 0.1588, 0.8412, 0.0931], ["Se", "9b", 0.1751, 0.8249, 0.5774]], "relaxed_in": "r²SCAN+rVV10", "starting_structure": "a calculated one from the Alexandria database"}, "ground_state": {"method": "r²SCAN+rVV10", "program": "our DFT code", "energy_above_hull_meV_per_atom": 93, "magnetic_order": "none"}, "run_times": {"this_property": ["Our DFT code, r²SCAN+rVV10 single point with Bader charges (14 atoms, 6×6×6 k-mesh): 38 s on 16 vCPUs (Intel Xeon)."]}}